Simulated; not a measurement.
{"formula": "Ca2PdPt", "space_group": "Fm-3m", "property": "orbital make-up of the electronic states", "method": {"name": "r²SCAN, with Löwdin's projections of the states", "program": "our DFT code", "known_error": "In our tests on 61 crystals, our DFT code and VASP agreed within 0.05 eV on a centre and 1 point on a share nine times in ten, but another choice of orbitals often changes a share by 10 to 60% of itself, and typically moves a centre by 0.1 eV, or by 0.3 for an early metal's d and 0.7 for a metal's p."}, "notes": ["Our DFT code projects the states on free atoms' orbitals, made orthogonal by Löwdin's method, and our own script averages over energy, so counts and shares are approximate.", "A shell's centre is the mean energy of the middle 80% of its filled states, over all its element's atoms, and its marks are the means around their 10% and 90% points. Its count includes its share of the bonds, so a formally empty shell has one too.", "Energies are from the Fermi level, and states are counted down to −12 eV. A shell may have gaps between its marks, so its centre is a mean and needn't be a level. Weight in a distant band can pull a mark far out, and the centre too.", "Densities of states are of both spins, and are converged to about 5%, except beside narrow peaks and in dips. Those at the Fermi level are averaged over about 0.1 eV, so beside a steep edge they take in its tail.", "The empty d shell of Ca is projected on for the shares, and not for the counts.", "The d shell of Ca is wide enough to take in part of the neighbours' states, so its weight at the Fermi level can be too high.", "These states are calculated without spin–orbit coupling, which would split Pt 5d."], "caution": "Some of these results are doubtful; see the notes after them.", "structure": {"cell": {"a": 6.953}, "sites": [["Ca", "8c", 0.25, 0.25, 0.25], ["Pd", "4a", 0, 0, 0], ["Pt", "4b", 0.5, 0.5, 0.5]], "relaxed_in": "r²SCAN", "starting_structure": "a calculated one from the Alexandria database"}, "values": {"filled_shells": {"Pd 4d": {"electrons_per_atom": 9.7, "centre_eV": -2.56, "lower_mark_eV": -3.4, "upper_mark_eV": -1.8}, "Pt 5d": {"electrons_per_atom": 9.5, "centre_eV": -2.73, "lower_mark_eV": -3.4, "upper_mark_eV": -1.9}}, "states_at_the_fermi_level_per_eV_per_atom": 0.21, "mean_states_per_eV_per_atom_in_ranges_from_the_fermi_level": {"−1.5 to 0 eV": 0.39, "−0.3 to 0 eV": 0.19, "0 to 0.3 eV": 0.22, "0 to 1.5 eV": 0.41}, "shares_at_the_fermi_level_percent": {"Ca 3d": 35, "Pt 5d": 15, "Pd 4d": 9, "the rest": 41}, "states_at_the_fermi_level_per_eV_per_atom_of_its_element": {"Ca 3d": 0.15, "Pd 4d": 0.076, "Pt 5d": 0.13}}, "ground_state": {"method": "r²SCAN", "program": "our DFT code", "energy_above_hull_meV_per_atom": 18, "magnetic_order": "none"}, "notes_on_the_results": {"notes": ["Within 1.5 eV of the Fermi level the density of states, per eV and atom and averaged over about 0.1 eV, is highest (0.66) at the lower end of that range. Within 1.5 eV of the Fermi level it is lowest (0.18) at −0.15 eV.", "The rest of the states lies in shells that aren't named, such as most elements' outer s, or in no orbital, as between the atoms. At the Fermi level it is so large that the named shells are a poor description. Most metals' empty p shells aren't projected on, so their neighbours' counts and shares take in part of that weight."]}, "run_times": {"this_property": ["Our DFT code, r²SCAN single point with density of states, 2 runs (4 atoms, 9×9×9 k-mesh, 16×16×16 k-mesh for the density of states): 7 s each on 4 vCPUs (AMD EPYC).", "Of these, the runs added for the analysis of the shells (methods run: r²SCAN) used 28 vCPU-seconds.", "Of these, the runs added for the analysis of the Fermi level (methods run: r²SCAN) used 28 vCPU-seconds.", "A calculation may also rest on runs that weren't added for it."]}}